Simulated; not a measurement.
{"formula": "CaFeNiSi2", "space_group": "I-4m2", "property": "magnetic ground state among collinear orders", "method": {"name": "r²SCAN", "program": "dft", "known_error": "On metals of V to Ni other than oxides and halides in our tests, it told rightly whether a magnet has a net moment or is an antiferromagnet in 82 of 96, made strong magnets' net moments 14% too large on average, and gave moments to 13 of 22 that have no magnetic order. Its competing phases and elements may have used any of our builds. Put on one zero, their energies agreed within 0.13 meV per atom in nine of ten, but about one magnetic run in fifty ended in another state."}, "notes": ["The moments are spins alone, and a site's is that within a sphere whose radius is about 0.4 of its atom's shortest bond.", "r²SCAN puts the magnetic metals Cr, Fe and Co too low in energy beside many of their compounds, so one that has been made can seem unstable, most of all where that element is among its competing phases.", "Plain r²SCAN's moments in the antiferromagnetic metals that we tested were about right where the measured ones are large, but 1 to 2 μB too high where those are about 2 μB or less. Plain r²SCAN also gives moments, small or large, to many metals that have no magnetic order."], "caution": "Some of these results are doubtful; see the notes after them.", "values": {"magnetic_order": "antiferromagnetic", "kind_of_order_is_decided_in_this_method": true, "net_moment_μB_per_formula_unit": 0.0, "site_moments_μB": {"Fe": [2.01, -2.01]}, "list_of_orders": [{"order": "the ground state's order (spins opposed in all of the Fe–Fe pairs at 3.99 Å, half at 5.61 Å and none at 5.65 Å)", "energy_meV_per_magnetic_atom": -14.2}, {"order": "parallel spins", "energy_meV_per_magnetic_atom": 0}, {"order": "spins opposed in none of the Fe–Fe pairs at 3.99 Å, all at 5.61 Å and none at 5.65 Å", "energy_meV_per_magnetic_atom": 39}, {"order": "spins opposed in half of the Fe–Fe pairs at 3.99 Å, half at 5.61 Å and all at 5.65 Å", "energy_meV_per_magnetic_atom": 45}]}, "structure": {"cell": {"a": 3.981, "c": 9.747}, "sites": [["Ca", "2a", 0, 0, 0], ["Fe", "2c", 0, 0.5, 0.25], ["Ni", "2d", 0, 0.5, 0.75], ["Si", "4e", 0, 0, 0.3691]], "relaxed_in": "r²SCAN", "starting_structure": "a calculated one from the Alexandria database"}, "ground_state": {"method": "r²SCAN", "program": "dft", "energy_above_hull_meV_per_atom": 29}, "notes_on_the_results": {"notes": ["By their coarse meshes of k-points, the list's energies can be several meV off.", "Spins are opposed in all of the Fe–Fe pairs at 3.98 Å and in 1/3 at 5.63 Å. The spins form alternating (110) layers, 2.8 Å apart.", "This is the lowest state found from nine collinear starts. The list's distances and energies, per Fe, are from rougher runs with fewer k-points, on the structure relaxed from parallel spins. With the two compared states relaxed and with the full k-points, this state lies 16.6 meV per Fe below parallel spins. The list leaves out the state without moments, which lies at +141."]}}